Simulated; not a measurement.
{"formula": "ScPtSb", "space_group": "F-43m", "property": "lattice thermal conductivity", "of": {"temperature_K": 300}, "method": {"name": "the phonons' Boltzmann equation with three-phonon, four-phonon and isotope scattering, and wave-like tunnelling between branches, on forces from r²SCAN", "program": "The DFT code, phono3py 4.13 and FourPhonon 1.3, with our own scripts for the force constants", "known_error": "In our test of r²SCAN near 300 K on 44 crystals that are bonded in three dimensions, it lay typically 13% above single crystals' measured values and 50% above polycrystals', and one in ten was off by a factor of 2."}, "notes": ["The crystal is taken as perfectly ordered, and any mixing of its elements on one kind of site, as in a solid solution, would usually lower the conductivity, and greatly if their masses differ widely.", "The conductivity is a mean over directions, for the perfect lattice as it is at 0 K, whether or not that survives to this temperature.", "The force constants were fitted to the forces in 78 randomly displaced supercells, with Born charges found by perturbation theory with r²SCAN.", "The strongest bonds set the cubic forces' share, which says little of a loosely held atom.", "The carriers' medians are weighted by the heat that each mode carries, and that of the free path needn't be the product of the other two. These medians follow whichever modes still carry the heat, so more scattering can raise them.", "Branches are counted from the lowest at each wavevector.", "The phonons' mesh has 4,913 wavevectors, and a listed mode's share of the heat is that of all its equivalent wavevectors together. The modes nearest Γ also stand for the longer waves that the mesh misses, so their shares, and those of the lowest frequencies, depend on the mesh.", "Tunnelling between branches is in the conductivity, and is left out of the shares of the heat and of the medians.", "The grains' walls are taken to scatter every phonon.", "Wavevectors q are in the reciprocal axes of the conventional cell.", "The values leave out spin–orbit coupling.", "The remaining notes are on the crystal's structure and ground state.", "With spin–orbit coupling a gap in r²SCAN is usually too narrow, so it needn't be nearer the real one than the gap without."], "caution": "The crystal's structure or ground state is in some doubt; see the notes after the results.", "values": {"conductivity_W_per_m_K": 12, "isotopically_pure_conductivity_W_per_m_K": 12, "conductivity_in_100_nm_grains_W_per_m_K": 6.3, "frequency_below_which_heat_is_carried_in_100_nm_grains_cm-1": {"50%": 68, "90%": 145}, "percent_of_heat_by_the_lowest_three_branches_in_100_nm_grains": 86, "lattice_thermal_diffusivity_mm2_per_s": 6.6, "isochoric_heat_capacity_MJ_per_m3_K": 1.84, "heat_carriers": {"median_free_path_nm": 83, "median_speed_km_per_s": 2.2, "median_lifetime_ps": 37, "percent_of_heat_capacity_that_carries_half_the_heat": 1.6}, "frequency_below_which_heat_is_carried_cm-1": {"50%": 53, "90%": 101}, "percent_of_heat_by_frequency_cm-1": {"0 to 20": 8, "20 to 40": 20, "40 to 60": 31, "60 to 80": 19, "80 to 100": 12, "100 to 120": 3, "120 to 140": 1, "140 to 160": 3, "over 160": 3}, "percent_of_heat_by_branch": {"1": 30, "2": 27, "3": 36, "4": 3, "5": 1, "6": 1, "7 to 9": 3}, "modes_that_carry_the_most_heat": [{"branch": 3, "at": "q = (3/17, 1/17, 1/17)", "equivalent_wavevectors": 24, "frequency_cm-1": 46, "speed_km_per_s": 4.2, "lifetime_ps": 97, "percent_of_heat": 5.8}, {"branch": 3, "at": "q = (2/17, 0, 0)", "equivalent_wavevectors": 6, "frequency_cm-1": 28, "speed_km_per_s": 4.3, "lifetime_ps": 220, "percent_of_heat": 4.7}, {"branch": 3, "at": "q = (1/17, 1/17, 1/17)", "equivalent_wavevectors": 8, "frequency_cm-1": 25, "speed_km_per_s": 4.7, "lifetime_ps": 120, "percent_of_heat": 4.0}, {"branch": 3, "at": "q = (2/17, 2/17, 0)", "equivalent_wavevectors": 12, "frequency_cm-1": 40, "speed_km_per_s": 4.3, "lifetime_ps": 76, "percent_of_heat": 2.6}, {"branch": 1, "at": "q = (1/17, 1/17, 1/17)", "equivalent_wavevectors": 8, "frequency_cm-1": 13, "speed_km_per_s": 2.4, "lifetime_ps": 280, "percent_of_heat": 2.5}, {"branch": 2, "at": "q = (1/17, 1/17, 1/17)", "equivalent_wavevectors": 8, "frequency_cm-1": 13, "speed_km_per_s": 2.4, "lifetime_ps": 280, "percent_of_heat": 2.5}, {"branch": 3, "at": "q = (4/17, 2/17, 0)", "equivalent_wavevectors": 24, "frequency_cm-1": 60, "speed_km_per_s": 3.8, "lifetime_ps": 52, "percent_of_heat": 2.2}, {"branch": 3, "at": "q = (3/17, 3/17, 1/17)", "equivalent_wavevectors": 24, "frequency_cm-1": 60, "speed_km_per_s": 3.8, "lifetime_ps": 47, "percent_of_heat": 2.1}], "heat_capacity_weighted_anharmonic_linewidth_percent_of_frequency": 0.64, "cubic_forces_at_classical_thermal_displacements_percent_of_harmonic": 16, "four_phonon_percent_of_heat_carrying_phonons_scattering": 4, "tunnelling_percent_of_conductivity": 1}, "structure": {"cell": {"a": 6.352}, "sites": [["Sc", "4a", 0, 0, 0], ["Pt", "4c", 0.25, 0.25, 0.25], ["Sb", "4b", 0.5, 0.5, 0.5]], "relaxed_in": "r²SCAN", "starting_structure": "a calculated one from the Materials Project"}, "ground_state": {"method": "r²SCAN", "program": "dft", "energy_above_hull_meV_per_atom": 0, "magnetic_order": "none"}, "notes_on_the_results": {"notes": ["The conductivity would be 5% higher without four-phonon scattering, and 2% lower in the relaxation-time approximation.", "Our own correction for the longest sound waves, which phono3py's mesh samples poorly, gives 8% of the conductivity.", "By the fitted force constants, the lowest optical mode at Γ is 153 cm⁻¹, with 58% of its kinetic energy on Sb and 42% on Pt; and the lowest mode of the waves that double the cell, at L, is 73 cm⁻¹, moving the atoms mostly across the wavevector, with 76% of its kinetic energy on Pt and 19% on Sb.", "A separate calculation of its harmonic spectrum, by frozen waves, found no imaginary mode at its own wavevectors.", "The remaining notes are on the crystal's structure and ground state.", "Without spin–orbit coupling, a narrow gap in r²SCAN of a compound of Sb, Te, Hg or Tl can be too wide as well as too narrow."]}, "run_times": {"this_property": ["Drawing of randomly displaced supercells: 1 s on 4 vCPUs (AMD EPYC).", "r²SCAN single point, 74 runs: from 13 s (18 atoms, 24 k-points) to 36 s (24 atoms, 18 k-points) on 4 vCPUs (AMD EPYC), summing to 32 min.", "r²SCAN single point, 8 runs (30 atoms): from 11 s (18 k-points) to 22 s (3×3×3 k-mesh) on 16 vCPUs (AMD EPYC), summing to 2.3 min.", "r²SCAN DFPT permittivity and Born charges with their ground state (3 atoms, 7×7×7 k-mesh, further k-points of its own for the field's response): 14 s on 4 vCPUs (AMD EPYC).", "phono3py and FourPhonon, phonon Boltzmann transport with three-phonon scattering and randomly sampled four-phonon processes, after a fit of force constants to given forces (3 atoms, 4,913 three-phonon q-points): 1.7 min on 16 vCPUs (Intel Xeon).", "Together these used 3.2 vCPU-hours."]}}